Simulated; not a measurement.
{"formula": "Zn3Ga12Al", "space_group": "P-1", "property": "relaxed structure and formation energy", "method": {"name": "r²SCAN", "program": "dft", "known_error": "On alloys and other crystals with few anions or none in our tests, it missed measured formation enthalpies by 0.05 eV per atom and volumes by 1.5% on average. Its competing phases and elements may have used any of our builds. Put on one zero, their energies agreed within 0.13 meV per atom in nine of ten, but about one magnetic run in fifty ended in another state."}, "notes": ["The hull is built from a list of measured and predicted phases of these elements, in the same method. Most of those were relaxed by a learned potential and then loosely by DFT, which in a few left the potential's cell as it was.", "The states at the Fermi level are averaged over about 0.1 eV.", "A label such as Zn1 counts that element's sites, in the structure's order.", "The formation energy is relative to hcp Zn, α-Ga and fcc Al.", "Our list of phases has no other structure of this formula, so none was compared."], "values": {"formation_energy_eV_per_atom": 0.104, "energy_above_hull_meV_per_atom": 104, "cohesive_energy_eV_per_atom": 2.53, "band_gap_eV": 0.0, "states_at_fermi_level_per_eV_per_atom": 0.3, "unenhanced_sommerfeld_coefficient_mJ_per_K2_per_mol_of_atoms": 0.7, "density_g_per_cm3": 6.29, "volume_Å3_per_atom": 17.48, "magnetic_order": "none", "dimensions_of_bonding": 3, "is_polar": false, "nearest_neighbours_Å": {"Zn–Ga": 2.67, "Ga–Ga": 2.68, "Ga–Al": 2.73}, "neighbours": {"Zn1": "10 Ga (6 at 2.68, 2 at 3.22 and 2 at 3.23 Å) and 2 Zn at 3.18 Å [distorted cuboctahedron]", "Zn2": "10 Ga (6 at 2.67 to 2.68 and 4 at 3.16 to 3.26 Å), 1 Zn at 3.18 Å and 1 Al at 3.28 Å [distorted cuboctahedron]", "Ga1": "8 Ga (4 at 2.69, 2 at 2.70 and 2 at 3.23 Å) and 4 Zn (2 at 3.16 and 2 at 3.23 Å) [distorted cuboctahedron]", "Ga2": "8 Ga (2 at 2.68, 4 at 2.69 and 2 at 3.23 Å), 2 Al at 3.23 Å and 2 Zn at 3.26 Å [distorted cuboctahedron]", "Ga3": "2 Zn at 2.67 and 2.68 Å and 10 Ga (4 at 2.69 to 2.70 and 6 at 3.18 to 3.26 Å) [distorted cuboctahedron]", "Ga4": "1 Zn at 2.67 Å, 10 Ga (4 at 2.69 to 2.70 and 6 at 3.15 to 3.31 Å) and 1 Al at 2.73 Å [distorted cuboctahedron]", "Ga5": "4 Zn at 2.68 Å and 8 Ga (2 at 2.69 and 6 at 3.18 to 3.26 Å) [distorted cuboctahedron]", "Ga6": "8 Ga (6 at 2.68 to 2.70 and 2 at 3.23 Å), 1 Al at 3.20 Å and 3 Zn (2 at 3.22 and 1 at 3.24 Å) [distorted cuboctahedron]", "Ga7": "2 Zn at 2.68 Å, 8 Ga (2 at 2.68 and 6 at 3.15 to 3.38 Å) and 2 Al at 2.74 Å [distorted cuboctahedron]", "Al": "10 Ga (6 at 2.73 to 2.74 and 4 at 3.20 to 3.23 Å) and 2 Zn at 3.28 Å [distorted cuboctahedron]"}, "lowest_mixture_of_other_formulas": [{"formula": "Ga", "share_of_atoms": 0.75}, {"formula": "Zn", "share_of_atoms": 0.188}, {"formula": "Al", "share_of_atoms": 0.062}], "energy_above_that_mixture_meV_per_atom": 104}, "structure": {"cell": {"a": 4.311, "b": 6.29, "c": 11.036, "alpha": 92.2, "beta": 80.07, "gamma": 72.41}, "sites": [["Zn", "1a", 0, 0, 0], ["Zn", "2i", 0.0036, 0.7492, 0.2447], ["Ga", "1e", 0.5, 0.5, 0], ["Ga", "1f", 0.5, 0, 0.5], ["Ga", "2i", -0.0004, 0.6268, 0.8753], ["Ga", "2i", 0.0045, 0.1175, 0.3727], ["Ga", "2i", 0.4998, 0.1222, 0.8765], ["Ga", "2i", 0.4989, 0.2524, 0.2508], ["Ga", "2i", 0.5001, 0.3681, 0.6303], ["Al", "1g", 0, 0.5, 0.5]], "relaxed_in": "r²SCAN", "before_relaxation": {"source": "a calculated one from the Alexandria database", "space_group": "P-1", "cell": {"a": 4.77, "b": 6.097, "c": 10.942, "alpha": 85.54, "beta": 78.29, "gamma": 68.59}, "sites": [["Zn", "1a", 0, 0, 0], ["Zn", "2i", 0.0039, 0.7479, 0.2473], ["Ga", "1e", 0.5, 0.5, 0], ["Ga", "1f", 0.5, 0, 0.5], ["Ga", "2i", 0.0005, 0.6267, 0.8746], ["Ga", "2i", 0.001, 0.1192, 0.3741], ["Ga", "2i", 0.4972, 0.1259, 0.8762], ["Ga", "2i", 0.498, 0.2488, 0.2508], ["Ga", "2i", 0.4975, 0.3753, 0.6272], ["Al", "1g", 0, 0.5, 0.5]]}}, "notes_on_the_results": {"notes": ["DFT reaches this structure both by itself and after a learned potential has taken the relaxation's first steps. No distortion of lower symmetry was looked for, except any that an order of spins or orbitals brings, so the crystal may be unstable against one.", "No moments survive from a start with parallel spins."]}, "run_times": {"relaxation_and_ground_state": ["The learned potential PET-MAD, first guess at the structure, which DFT may not use (16 atoms): 13 s on 4 vCPUs (AMD EPYC).", "r²SCAN single point, 5 runs (16 atoms): from 11 s (36 k-points, spin-polarised) to 1.9 min (810 k-points) on 16 vCPUs (Intel Xeon), summing to 2.9 min.", "r²SCAN relaxation, 4 runs (16 atoms): from 32 s (60 k-points, 12 steps) to 3.0 min (810 k-points, 6 steps) on 16 vCPUs (Intel Xeon), summing to 5.0 min.", "r²SCAN single point with band energies (16 atoms, 162 k-points, bands at 424 k-points): 34 s on 16 vCPUs (Intel Xeon).", "Together these used 2.3 vCPU-hours."]}}